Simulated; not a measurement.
{"formula": "Sr2Rh3Sn4", "space_group": "Fmmm", "property": "relaxed structure and formation energy", "method": {"name": "r²SCAN", "program": "dft", "known_error": "On alloys and other crystals with few anions or none in our tests, it missed measured formation enthalpies by 0.05 eV per atom and volumes by 1.5% on average. Its competing phases and elements may have used any of our builds. Put on one zero, their energies agreed within 0.13 meV per atom in nine of ten, but about one magnetic run in fifty ended in another state."}, "notes": ["A learned potential took the relaxation's first steps, and DFT finished it. No distortion of lower symmetry was looked for, except any that an order of spins or orbitals brings, so the crystal may be unstable against one.", "The values with spin–orbit coupling rest on a further run, with no atom moved. All the others leave it out.", "The hull is built from a list of measured and predicted phases of these elements, in the same method. Most of those were relaxed by a learned potential and then loosely by DFT, which in a few left the potential's cell as it was.", "In our tests the cohesive energies of 22 transition metals missed by 0.4 eV per atom on average, and a compound carries its elements' errors in proportion.", "The states at the Fermi level are averaged over about 0.1 eV.", "A label such as Rh1 counts that element's sites, in the structure's order.", "The formation energy is relative to fcc Sr (ferromagnetic in r²SCAN, unlike the real metal; the moments lower that metal by about 8 meV per Sr atom), fcc Rh and grey Sn.", "Our list of phases has no other structure of this formula, so none was compared.", "r²SCAN puts grey tin, the reference for Sn, about 0.1 eV per atom too far below white tin, the metal (against the real difference in Mehl et al., arXiv:2010.07168). So a metal's formation energy can be about 0.1 eV too high for each Sn atom, as our fit to measured intermetallics also finds, with a wide scatter. That changes its energy above the hull only where elemental Sn is a competing phase."], "values": {"formation_energy_eV_per_atom": -0.566, "energy_above_hull_meV_per_atom": 116, "cohesive_energy_eV_per_atom": 4.23, "band_gap_eV": 0.0, "states_at_fermi_level_per_eV_per_atom": 0.45, "unenhanced_sommerfeld_coefficient_mJ_per_K2_per_mol_of_atoms": 1.06, "density_g_per_cm3": 7.61, "volume_Å3_per_atom": 23.25, "magnetic_order": "none", "formation_energy_with_spin_orbit_eV_per_atom": -0.564, "band_gap_with_spin_orbit_eV": 0.0, "states_at_fermi_level_with_spin_orbit_per_eV_per_atom": 0.45, "dimensions_of_bonding": 3, "is_polar": false, "nearest_neighbours_Å": {"Rh–Sn": 2.65, "Sr–Sr": 3.37}, "neighbours": {"Sr": "1 Sr at 3.37 Å, 6 Rh (2 at 3.42 and 4 at 3.43 Å) and 8 Sn (2 at 3.43, 4 at 3.48 and 2 at 3.54 Å)", "Rh1": "4 Sn at 2.70 Å, 4 Rh at 2.99 Å and 4 Sr at 3.42 Å", "Rh2": "4 Sn at 2.65 Å, 4 Rh (2 at 2.97 and 2 at 2.99 Å) and 4 Sr at 3.43 Å", "Sn": "3 Rh (2 at 2.65 and 1 at 2.70 Å), 4 Sn (1 at 3.18, 2 at 3.40 and 1 at 3.54 Å) and 4 Sr (1 at 3.43, 2 at 3.48 and 1 at 3.54 Å)"}, "lowest_mixture_of_other_formulas": [{"formula": "SrRh2Sn2", "space_group": "P4/nmm", "share_of_atoms": 0.556, "formation_energy_eV_per_atom": -0.679, "structure_is_from": "OQMD"}, {"formula": "SrRhSn2", "space_group": "Cmcm", "share_of_atoms": 0.444, "formation_energy_eV_per_atom": -0.685, "structure_is_by_analogy": true}], "energy_above_that_mixture_meV_per_atom": 116}, "structure": {"cell": {"a": 5.947, "b": 10.375, "c": 13.569}, "sites": [["Sr", "8i", 0, 0, 0.3757], ["Rh", "4a", 0, 0, 0], ["Rh", "8e", 0.25, 0.25, 0], ["Sn", "16m", 0, 0.1708, 0.1497]], "relaxed_in": "r²SCAN", "before_relaxation": {"source": "a calculated one from the Alexandria database", "space_group": "Fmmm", "cell": {"a": 5.94, "b": 10.417, "c": 13.705}, "sites": [["Sr", "8i", 0, 0, 0.3765], ["Rh", "4a", 0, 0, 0], ["Rh", "8e", 0.25, 0.25, 0], ["Sn", "16m", 0, 0.1696, 0.1513]]}}, "notes_on_the_results": {"notes": ["No lower state came from starting with parallel or opposed spins."]}, "run_times": {"relaxation_and_ground_state": ["The learned potential PET-MAD, first guess at the structure, which DFT may not use (9 atoms): 10 s on 4 vCPUs (Intel Xeon).", "r²SCAN single point, 7 runs (9 atoms): from 12 s (160 k-points, light settings) to 35 s (480 k-points) on 4 vCPUs (Intel Xeon), summing to 2.7 min.", "r²SCAN single point, 4 runs (18 atoms, spin-polarised, light settings): from 9 s (80 k-points) to 32 s (96 k-points) on 16 vCPUs, summing to 80 s.", "r²SCAN relaxation (9 atoms, 240 k-points, 5 steps): 15 s on 16 vCPUs (Intel Xeon).", "r²SCAN single point with band energies (9 atoms, 240 k-points, bands at 195 k-points): 8 s on 16 vCPUs (AMD EPYC).", "r²SCAN single point with density of states (9 atoms, 5×5×5 k-mesh, 10×10×10 k-mesh for the density of states): 5 s on 16 vCPUs (AMD EPYC).", "r²SCAN+SOC single point with density of states (9 atoms, 5×5×5 k-mesh, 10×10×10 k-mesh for the density of states): 38 s on 16 vCPUs (Intel Xeon).", "Together these used 50 vCPU-minutes."]}}